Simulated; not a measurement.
{"formula": "Hf6CrBi2", "space_group": "P-62m", "property": "Bader charges", "method": {"name": "r²SCAN, with Bader's analysis of the density", "program": "our DFT code", "known_error": "In our tests on over 100 crystals, our DFT code's and VASP's mean charges of an element differed by 0.01 e in the median, and by about 0.3 e at most, in perchlorates, where our DFT code's match a calculation with all the electrons."}, "notes": ["Sites are numbered by element in the order of the structure's list, and are given only where an element's atoms differ by 0.05 e or more.", "A Bader charge is not an oxidation state: in a salt it's usually smaller, and in an alloy it also counts how the atoms share the space.", "Our own script averages the atoms' charges, and gives any maximum of the density on a bond between two like atoms of a non-metal or metalloid to those atoms.", "Electrons between the atoms, as in an electride, count as an atom's unless the density has a maximum there.", "The values leave out spin–orbit coupling.", "The remaining notes are on the crystal's structure and ground state.", "r²SCAN puts the magnetic metals Cr, Fe and Co too low in energy beside many of their compounds, so one that has been made can seem unstable, most of all where that element is among its competing phases.", "r²SCAN can give a metal moments that are too large, or that the real one lacks, and can choose the wrong order."], "caution": "The crystal's structure or ground state is in some doubt; see the notes after the results.", "values": {"mean_charges_e": {"Hf": 0.84, "Cr": -1.68, "Bi": -1.68}, "charges_of_unlike_sites_e": {"Hf1": 0.89, "Hf2": 0.79}, "mean_basin_volumes_Å3": {"Hf": 18.9, "Cr": 20.9, "Bi": 31.8}}, "structure": {"cell": {"a": 7.784, "c": 3.763}, "sites": [["Hf", "3f", 0.3853, 0, 0], ["Hf", "3g", 0.7621, 0, 0.5], ["Cr", "1a", 0, 0, 0], ["Bi", "2d", "1/3", "2/3", 0.5]], "relaxed_in": "r²SCAN", "starting_structure": "a calculated one from the Open Quantum Materials Database"}, "ground_state": {"method": "r²SCAN", "program": "our DFT code", "energy_above_hull_meV_per_atom": 64, "magnetic_order": "ferromagnetic", "kind_of_order_is_decided_in_this_method": false}, "notes_on_the_results": {"notes": ["The remaining notes are on the crystal's structure and ground state.", "The magnetic order is undecided, since the lowest states are too close to rank with confidence."]}, "run_times": {"this_property": ["Our DFT code, r²SCAN single point with Bader charges (9 atoms, 624 k-points, spin-polarised): 7.5 min on 4 vCPUs (Intel Xeon)."]}}